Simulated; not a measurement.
{"material": "amorphous SiO₂/largely crystalline HfO₂ with an oxide layer of 50% Gd and 50% La, at 10.9×10¹⁴ cations/cm²", "family": "thinner and thicker dipole layers between amorphous silica and largely crystalline hafnia", "design": {"dopant": "Gd", "codopant": "La", "share": 50, "cations": 12}, "added_cations_1e14_per_cm2": {"Gd": 5.44, "La": 5.44}, "method": "Learned potentials made this structure. NEP89 quenched the two films, and PET-MAD relaxed them, and then, with every mass set to 25 u, melted the middle of the stack at 5000 K, held it at 3200 K for 4.5 ps, cooled it to 1400 K in 9 ps and then to 100 K, and relaxed it. r²SCAN in VASP at 420 eV (PAW, Γ point, dipole correction) then relaxed it for up to 12 steps, towards 0.12 eV/Å. Atoms tagged 0 stayed where the potentials put them, and those tagged 2 moved as one body. A threshold shift is the vacuum step of a blank, which is the same stack with a layer of HfO₂, less this stack's. The learned potential is poor for open 4f shells, so it melted Y in place of Gd, and only the DFT relaxation tells the two apart. There Gd is trivalent, with its 4f electrons held in the core, so their levels are left out of the gap. Our DFT code has no PAW file of Eu, Gd or Yb with 4f in the core, so VASP calculated these cells. The undoped ones are our DFT code's. The blank's layer has as many cations as this one. What HSE06 adds to the blank is taken from a blank with eight. No cell was tested for whether bonds still join the silica to the hafnia.", "check_against_measurements": "At this dose the method failed its check. With La, Al and Y, mean shifts from the blank were 0.37 V off, where predicting no shift gives 0.29, though the three came out in the measured order. From the stack with no layer, which wasn't the check's zero, they were 0.20 V off. The measured values were interpolated or scaled from other doses, and the other elements and quantities are unchecked at this one. Measured with Gd alone, in other stacks: about −0.35 V from a cap of unknown dose, though +0.11 V without the gate's silicon overlayer (Caraveo-Frescas et al., Applied Physics Letters, 2012). Measured with La alone, in other stacks: −55 mV for each 10¹⁴/cm² (Suarez-Segovia et al., IEEE Electron Device Letters), and −0.35 V from a cap of unknown dose (Sato et al., VLSI Symposium 2008).", "limits": "There is no silicon channel, gate metal or fixed charge, and the layer was put at the interface by hand. The potentials have no explicit long-range electrostatics. PET-MAD's energies favour large dipoles more than r²SCAN's do, so it probably exaggerates differences between layers. The slab's free faces can set its gap. The melt's height is fixed by an assumed volume for each oxide, which the added thickness mostly repeats.", "note": "This is one small glass. Its step scatters from glass to glass by 0.6 to 1.2 V, depending on the layer, so only the mean of many is a prediction. A state's shares are of its weight inside VASP's PAW spheres, and another division would give other shares.", "zero_of_the_shifts": "The blank only adds HfO₂ to HfO₂, which should shift nothing, yet its vacuum step lies 0.41 ± 0.05 V from that of the stack with no layer, for an unknown cause. So the zero of these shifts is unsure by about that much, and those from the blank were mostly more negative than the measured ones.", "threshold_shift_of_all_cells_V": {"mean": -0.717, "standard_error": 0.077, "cells": 127, "mean_from_the_stack_with_no_layer": -0.307}, "r2SCAN": {"vacuum_step_hafnia_less_silica_eV": -1.321, "slab_gap_eV": 3.536, "highest_filled_state_shares": {"O": 0.94, "Si": 0.0, "Hf": 0.02, "La": 0.01, "Gd": 0.03}, "lowest_empty_state_shares": {"O": 0.18, "Si": 0.0, "Hf": 0.82, "La": 0.0, "Gd": 0.0}, "threshold_shift_V": -0.457, "largest_force_left_eV_per_angstrom": 0.235, "dopants": {"Gd": {"effective_coordination_number": 5.47, "oxygen_bond_angstrom": 2.309, "share_of_its_oxygens_on_Si": 0.33, "share_of_its_oxygens_on_Hf": 0.56}, "La": {"effective_coordination_number": 4.98, "oxygen_bond_angstrom": 2.407, "share_of_its_oxygens_on_Si": 0.52, "share_of_its_oxygens_on_Hf": 0.4}}, "Si_O_Si_bridges": 40, "oxygens_on_one_Si": 16, "O_O_bonds": 0}, "structure_from_the_learned_potentials": {"cell_angstrom": [10.5, 10.5, 31.0], "elements": "O O O Si O O Si Si O O O O O O Si O O Si Si O O O Si O O Si Si Si Si O O O Si Si O O O O O O O O O Si O Si O O O O O O Si Si Si O Si O Si O Si O O Si O Si Si O O O O O O O Hf O O O Hf O O O Hf O O O O Hf Hf Hf O Hf Hf Hf O Hf Hf O Hf O Hf Hf O O O Hf Hf O O O O O Hf O O O Hf O O O Hf Hf O Hf O Hf Hf O O O O O O O O O Hf O O O O O O O La La Gd La Gd La Gd La O O O O O O O O O O O O O Gd O Gd O O O La O Gd", "tags": "001010111011001110000110000011110101011110001100110011000111111100001100212122211211121222112121112111212212211112122212222121111112221122221212111111111111111111111111111111", "positions_angstrom": [[1.993, 1.491, 8.968], [4.124, 2.274, 7.571], [1.721, 10.042, 11.86], [9.264, 4.665, 6.046], [10.042, 5.071, 16.807], [5.684, 2.677, 5.539], [4.716, 9.941, 9.648], [3.826, 6.342, 12.011], [8.242, 0.792, 10.423], [8.797, 4.752, 7.601], [5.403, 8.706, 14.776], [1.047, 5.624, 9.594], [2.145, 7.383, 8.031], [10.11, 0.345, 8.723], [6.386, 5.522, 10.641], [7.475, 8.69, 12.34], [3.161, 3.741, 9.793], [0.971, 0.713, 7.96], [4.201, 2.12, 5.965], [4.209, 0.537, 5.603], [8.827, 8.846, 6.056], [4.399, 6.021, 13.475], [8.692, 10.263, 9.285], [0.707, 1.694, 6.678], [6.186, 9.282, 6.036], [2.077, 8.446, 6.798], [9.853, 7.606, 6.366], [4.667, 9.713, 6.424], [4.845, 1.453, 11.99], [4.846, 0.141, 12.988], [8.889, 2.232, 12.388], [6.619, 4.709, 9.207], [0.854, 7.152, 8.996], [9.424, 5.233, 15.274], [7.365, 2.613, 7.67], [2.563, 5.3, 11.791], [4.688, 10.034, 8.012], [3.045, 7.757, 12.081], [7.299, 6.837, 10.414], [0.99, 8.128, 10.272], [6.373, 2.066, 11.764], [10.065, 7.369, 7.992], [2.804, 2.816, 5.392], [7.881, 3.848, 8.588], [4.533, 0.868, 10.456], [7.863, 2.206, 11.157], [1.689, 9.894, 7.403], [1.978, 3.761, 7.669], [8.746, 6.717, 15.197], [4.838, 6.122, 10.776], [3.549, 8.567, 6.123], [7.71, 10.076, 8.059], [5.923, 1.571, 16.316], [1.894, 4.557, 10.488], [2.926, 2.761, 8.538], [8.186, 3.61, 5.373], [1.425, 3.113, 6.284], [3.379, 9.108, 9.951], [7.344, 8.39, 10.793], [6.058, 9.187, 10.144], [4.476, 10.003, 14.469], [6.727, 4.753, 12.0], [3.954, 2.617, 12.664], [2.275, 8.782, 11.078], [9.304, 6.249, 5.63], [7.235, 2.443, 6.048], [7.643, 9.903, 6.449], [7.726, 0.898, 5.757], [8.456, 3.22, 9.985], [1.013, 3.451, 11.24], [0.268, 4.088, 5.713], [0.856, 7.983, 5.815], [8.359, 4.87, 25.574], [8.119, 10.188, 20.302], [1.815, 3.117, 25.198], [0.158, 3.657, 19.079], [8.357, 1.37, 25.57], [0.344, 10.118, 23.813], [9.73, 8.367, 24.099], [10.456, 1.37, 22.052], [8.319, 1.669, 18.267], [0.342, 3.119, 23.811], [3.066, 7.131, 19.052], [7.083, 7.864, 21.462], [8.5, 2.939, 20.662], [3.067, 10.125, 23.615], [3.287, 6.772, 21.057], [1.816, 10.118, 25.2], [1.816, 6.616, 25.194], [7.067, 6.617, 25.202], [7.456, 4.606, 18.219], [0.077, 3.197, 21.026], [4.482, 8.37, 24.096], [1.883, 0.546, 21.922], [3.11, 8.37, 25.566], [6.467, 9.78, 21.694], [5.36, 6.62, 21.333], [4.816, 8.49, 22.08], [7.063, 3.117, 25.199], [10.077, 7.994, 21.931], [6.905, 3.328, 21.796], [9.097, 3.528, 17.875], [0.667, 1.368, 25.626], [4.665, 4.706, 22.006], [3.11, 4.867, 25.565], [9.73, 1.368, 24.099], [6.934, 1.253, 19.667], [5.919, 8.371, 25.627], [5.592, 3.116, 23.808], [1.778, 9.784, 20.517], [1.825, 4.481, 21.393], [5.518, 3.134, 16.186], [8.986, 0.242, 16.962], [3.068, 6.619, 23.61], [5.182, 6.501, 19.335], [5.594, 6.619, 23.812], [4.477, 1.367, 24.099], [0.669, 4.87, 25.624], [9.941, 5.07, 21.92], [8.318, 10.118, 23.615], [7.065, 10.118, 25.199], [9.728, 4.868, 24.099], [8.36, 8.368, 25.572], [3.522, 3.244, 20.98], [0.669, 8.365, 25.625], [1.438, 6.417, 21.69], [8.626, 6.623, 21.295], [5.708, 2.98, 20.193], [10.139, 2.266, 16.547], [7.847, 9.115, 16.906], [8.896, 7.223, 19.447], [8.316, 6.618, 23.616], [0.344, 6.617, 23.805], [5.918, 4.868, 25.623], [3.821, 1.41, 21.943], [3.46, 3.427, 18.99], [4.481, 4.868, 24.094], [5.916, 1.367, 25.625], [3.063, 3.113, 23.611], [3.109, 1.369, 25.574], [6.727, 1.314, 21.92], [8.314, 3.121, 23.615], [5.613, 5.963, 16.28], [5.596, 10.119, 23.806], [7.789, 8.833, 14.486], [7.597, 6.885, 17.538], [1.864, 3.746, 17.309], [3.702, 6.96, 15.632], [9.3, 2.359, 14.518], [0.453, 1.289, 11.501], [5.24, 4.441, 18.031], [5.959, 4.386, 14.187], [5.745, 1.212, 17.905], [2.737, 4.475, 15.385], [0.956, 1.835, 13.807], [7.071, 5.326, 21.425], [0.074, 9.998, 17.837], [2.382, 1.581, 17.046], [3.017, 5.745, 17.701], [8.151, 4.152, 15.242], [2.936, 9.572, 14.776], [7.388, 1.269, 15.645], [5.477, 10.335, 20.079], [1.826, 2.066, 20.581], [4.802, 0.683, 15.551], [10.175, 9.084, 19.819], [9.671, 10.492, 15.05], [1.378, 0.439, 15.53], [3.34, 8.673, 17.901], [10.457, 4.552, 14.225], [1.133, 7.075, 19.84], [3.479, 0.375, 18.659], [8.746, 8.873, 10.059], [2.039, 3.754, 13.537]]}, "structure_after_r2SCAN": {"cell_angstrom": [10.5, 10.5, 31.0], "elements": "O O O Si O O Si Si O O O O O O Si O O Si Si O O O Si O O Si Si Si Si O O O Si Si O O O O O O O O O Si O Si O O O O O O Si Si Si O Si O Si O Si O O Si O Si Si O O O O O O O Hf O O O Hf O O O Hf O O O O Hf Hf Hf O Hf Hf Hf O Hf Hf O Hf O Hf Hf O O O Hf Hf O O O O O Hf O O O Hf O O O Hf Hf O Hf O Hf Hf O O O O O O O O O Hf O O O O O O O La La Gd La Gd La Gd La O O O O O O O O O O O O O Gd O Gd O O O La O Gd", "tags": "001010111011001110000110000011110101011110001100110011000111111100001100212122211211121222112121112111212212211112122212222121111112221122221212111111111111111111111111111111", "positions_angstrom": [[1.993, 1.491, 8.968], [4.124, 2.274, 7.571], [1.668, 9.952, 12.003], [9.264, 4.665, 6.046], [10.04, 5.154, 16.758], [5.684, 2.677, 5.539], [4.75, 9.988, 9.642], [3.913, 6.389, 11.917], [8.096, 0.864, 10.316], [8.797, 4.752, 7.601], [5.716, 8.721, 14.666], [1.025, 5.616, 9.543], [2.145, 7.383, 8.031], [10.11, 0.345, 8.723], [6.452, 5.578, 10.507], [7.44, 8.451, 12.295], [3.186, 3.757, 9.77], [0.971, 0.713, 7.96], [4.201, 2.12, 5.965], [4.209, 0.537, 5.603], [8.827, 8.846, 6.056], [4.47, 5.988, 13.364], [8.674, 10.309, 9.286], [0.707, 1.694, 6.678], [6.186, 9.282, 6.036], [2.077, 8.446, 6.798], [9.853, 7.606, 6.366], [4.667, 9.713, 6.424], [5.007, 1.505, 11.941], [5.039, 0.16, 12.886], [9.08, 2.155, 12.296], [6.578, 4.66, 9.142], [0.854, 7.152, 8.996], [9.63, 5.313, 15.157], [7.365, 2.613, 7.67], [2.624, 5.395, 11.677], [4.688, 10.034, 8.012], [3.185, 7.816, 12.027], [7.354, 6.865, 10.115], [1.039, 8.109, 10.284], [6.515, 2.196, 11.859], [10.065, 7.369, 7.992], [2.804, 2.816, 5.392], [7.881, 3.848, 8.588], [4.716, 0.962, 10.394], [7.968, 2.256, 11.138], [1.689, 9.894, 7.403], [1.978, 3.761, 7.669], [9.081, 6.844, 15.043], [4.917, 6.169, 10.682], [3.549, 8.567, 6.123], [7.71, 10.076, 8.059], [6.2, 1.583, 16.161], [1.916, 4.598, 10.438], [2.926, 2.761, 8.538], [8.186, 3.61, 5.373], [1.425, 3.113, 6.284], [3.328, 9.314, 9.982], [7.353, 8.352, 10.726], [6.046, 9.163, 10.138], [4.754, 9.983, 14.361], [6.897, 4.875, 11.866], [4.057, 2.632, 12.577], [2.29, 8.803, 11.106], [9.304, 6.249, 5.63], [7.235, 2.443, 6.048], [7.643, 9.903, 6.449], [7.726, 0.898, 5.757], [8.534, 3.284, 9.971], [1.058, 3.522, 11.236], [0.268, 4.088, 5.713], [0.856, 7.983, 5.815], [8.841, 4.876, 25.392], [8.458, 10.165, 20.077], [2.296, 3.123, 25.016], [0.631, 3.733, 18.996], [8.838, 1.376, 25.387], [0.825, 10.124, 23.63], [10.211, 8.373, 23.917], [10.899, 1.373, 21.887], [8.604, 1.679, 18.137], [0.823, 3.125, 23.628], [3.507, 7.17, 18.94], [7.542, 7.87, 21.343], [9.003, 3.046, 20.422], [3.548, 10.131, 23.432], [3.736, 6.787, 20.927], [2.297, 10.124, 25.018], [2.297, 6.622, 25.012], [7.548, 6.624, 25.02], [7.763, 4.585, 18.144], [0.582, 3.228, 20.908], [4.963, 8.376, 23.914], [2.334, 0.538, 21.767], [3.591, 8.376, 25.384], [6.894, 9.776, 21.505], [5.807, 6.622, 21.17], [5.268, 8.49, 21.921], [7.544, 3.123, 25.016], [10.525, 8.0, 21.786], [7.422, 3.327, 21.593], [9.439, 3.535, 17.969], [1.148, 1.375, 25.444], [5.097, 4.731, 21.842], [3.591, 4.873, 25.382], [10.211, 1.374, 23.916], [7.212, 1.228, 19.482], [6.4, 8.378, 25.444], [6.073, 3.123, 23.626], [2.241, 9.799, 20.348], [2.296, 4.492, 21.257], [5.8, 3.134, 15.98], [9.294, 0.272, 16.843], [3.55, 6.626, 23.428], [5.623, 6.57, 19.195], [6.076, 6.626, 23.63], [4.958, 1.373, 23.916], [1.15, 4.877, 25.442], [10.409, 5.086, 21.774], [8.799, 10.124, 23.433], [7.546, 10.124, 25.016], [10.209, 4.874, 23.917], [8.841, 8.374, 25.39], [3.988, 3.237, 20.846], [1.15, 8.371, 25.443], [1.892, 6.427, 21.527], [9.067, 6.631, 21.162], [6.135, 2.98, 20.087], [10.398, 2.393, 16.511], [8.202, 9.139, 16.792], [9.33, 7.23, 19.324], [8.798, 6.624, 23.434], [0.826, 6.623, 23.622], [6.399, 4.874, 25.441], [4.279, 1.407, 21.803], [3.864, 3.368, 18.871], [4.962, 4.874, 23.912], [6.397, 1.373, 25.443], [3.544, 3.12, 23.429], [3.59, 1.376, 25.392], [7.218, 1.308, 21.706], [8.795, 3.128, 23.432], [5.966, 6.006, 16.116], [6.077, 10.125, 23.624], [8.09, 8.892, 14.34], [8.018, 6.856, 17.406], [2.226, 3.714, 17.246], [4.017, 7.025, 15.556], [9.551, 2.441, 14.446], [0.666, 1.334, 11.48], [5.58, 4.454, 17.821], [6.164, 4.443, 14.015], [6.026, 1.272, 17.761], [3.058, 4.543, 15.362], [1.211, 1.915, 13.742], [7.52, 5.327, 21.284], [0.44, 10.069, 17.651], [2.688, 1.571, 16.891], [3.441, 5.759, 17.649], [8.344, 4.296, 14.912], [3.233, 9.501, 14.665], [7.676, 1.265, 15.536], [5.828, 10.311, 19.924], [2.285, 2.073, 20.472], [5.074, 0.662, 15.446], [10.563, 9.132, 19.666], [9.935, 10.556, 14.934], [1.662, 0.397, 15.376], [3.696, 8.668, 17.712], [10.752, 4.641, 14.21], [1.583, 7.096, 19.705], [3.805, 0.384, 18.46], [8.771, 8.956, 10.116], [2.303, 3.874, 13.496]]}, "run_times": ["melt and quench of 2 cells with the learned potential PET-MAD, 64 runs (174 atoms): 2,532 to 4,941 s each on 4 vCPUs (AMD EPYC, Intel Xeon).", "r²SCAN relaxation in VASP, 127 runs (174 atoms): 2,236 to 8,205 s each on 16 vCPUs (AMD EPYC, Intel Xeon).", "HSE06 single point in VASP, 4 runs (174 atoms): 1,864 to 2,504 s each on 16 vCPUs (AMD EPYC, Intel Xeon)."]}